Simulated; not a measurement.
{"formula": "La3AsO3", "space_group": "R-3", "property": "band gap", "method": {"name": "HSE06, without phonons or spin–orbit coupling, but for the values that name the coupling", "program": "dft", "known_error": "In our tests on 150 semiconductors to which it gave 1 to 4 eV, HSE06 missed the measured gap by 0.3 eV on average, and was up to about 1 eV too narrow in ionic ones."}, "notes": ["HSE06's band edges were sought on its k-mesh, at points where the ground state's bands lie at or near their edges, and where its own levels pointed to a narrower gap. So a place that symmetry doesn't fix is usually taken from those bands, and is only rough.", "Coordinates of k are in the reciprocal axes of the conventional cell."], "caution": "The crystal's structure or ground state is in some doubt; see the notes after the results.", "values": {"band_gap_eV": 1.22, "gap_type": "indirect", "valence_top_at": "near k = (0.64, −0.34, 0.67)", "conduction_bottom_at": "Γ", "least_direct_gap_eV": 1.48, "least_direct_gap_at": "Γ", "band_gap_with_spin_orbit_eV": 1.21}, "structure": {"cell": {"a": 7.06, "c": 21.808}, "sites": [["La", "18f", 0.0031, 0.3577, 0.4031], ["As", "6c", 0, 0, 0.1665], ["O", "18f", 0.0089, 0.3212, 0.6251]], "relaxed_in": "r²SCAN", "starting_structure": "a calculated one from the Alexandria database"}, "ground_state": {"method": "r²SCAN", "program": "dft", "energy_above_hull_meV_per_atom": 83, "band_gap_eV": 0.8, "magnetic_order": "none"}, "notes_on_the_results": {"notes": ["The gap with spin–orbit coupling is HSE06's, less the 0.01 eV that the coupling takes from the gap in r²SCAN on this structure.", "The remaining notes are on the crystal's structure and ground state.", "Another structure of this formula, one built by analogy with a form of La₃SbO₃, in space group C2/m, lies 57 meV per atom below the crystal."]}, "run_times": {"this_property": ["HSE06 single point with band energies (14 atoms, 4×4×4 k-mesh, bands at 2 k-points): 41 s on 16 vCPUs (AMD EPYC).", "r²SCAN+SOC single point with band energies (14 atoms, 4×4×4 k-mesh, with a search for the band edges over many further k-points): 22 s on 16 vCPUs (AMD EPYC).", "Together these used 17 vCPU-minutes.", "Of these, the runs added for a study of the band edges with spin–orbit coupling (methods run: r²SCAN+SOC) used 5.9 vCPU-minutes.", "A calculation may also rest on runs that weren't added for it."]}}